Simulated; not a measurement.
{"formula": "Co3Ta4Se12", "space_group": "P-1", "property": "band gap", "method": {"name": "HSE06, without phonons or spin–orbit coupling, but for the values that name the coupling", "program": "dft", "known_error": "In our tests on 44 magnetic insulators of 3d metals, HSE06 missed the measured gap, mostly an edge of absorption, by 0.7 eV on average, and was usually too wide."}, "notes": ["The least direct gap is taken within one spin.", "HSE06's band edges were sought on its k-mesh, at points where the ground state's bands lie at or near their edges, and where its own levels pointed to a narrower gap. So a place that symmetry doesn't fix is usually taken from those bands, and is only rough.", "HSE06 can open a false gap in a magnetic chalcogenide, pnictide or intermetallic compound of V, Cr, Fe, Co or Ni that is really a metal, or make a real gap far too wide: in one of our tests three times the measured one.", "That is with the moments along c, and is only an estimate, since a magnet's band edges may be other states in the two methods.", "Coordinates of k are in the reciprocal axes of the conventional cell.", "The remaining notes are on the crystal's structure and ground state.", "r²SCAN's large moments can open a gap in a chalcogenide or pnictide of Fe, Co or Ni that is really a metal, as FeSe is, though a real gap may also be over twice as wide.", "r²SCAN+rVV10 can choose the wrong magnetic order, or give one to a crystal that really has none."], "caution": "The crystal's structure or ground state is in some doubt; see the notes after the results.", "structure": {"cell": {"a": 3.409, "b": 6.787, "c": 17.963, "alpha": 89.08, "beta": 86.34, "gamma": 75.53}, "sites": [["Co", "1a", 0, 0, 0], ["Co", "2i", 0.2552, 0.8253, 0.7192], ["Ta", "2i", 0.2537, 0.0819, 0.4045], ["Ta", "2i", 0.3216, 0.0923, 0.1472], ["Se", "2i", 0.0234, 0.1874, 0.8906], ["Se", "2i", 0.1454, 0.1899, 0.5501], ["Se", "2i", 0.1516, 0.3911, 0.2336], ["Se", "2i", 0.2516, 0.7002, 0.9311], ["Se", "2i", 0.3751, 0.9158, 0.2777], ["Se", "2i", 0.397, 0.6355, 0.6071]], "relaxed_in": "r²SCAN+rVV10", "starting_structure": "a calculated one from the Open Quantum Materials Database"}, "values": {"band_gap_eV": 0.37, "gap_type": "between opposite spins", "valence_top_at": "near k = (0, 0.33, −0.33)", "conduction_bottom_at": "near k = (0.03, 0.02, −0.17)", "least_direct_gap_eV": 0.39, "least_direct_gap_at": "near k = (0.03, 0.04, −0.04)", "band_gap_with_spin_orbit_eV": 0.36}, "ground_state": {"method": "r²SCAN+rVV10", "program": "dft", "energy_above_hull_meV_per_atom": 0, "band_gap_eV": 0.14, "band_gap_with_spin_orbit_eV": 0.13, "magnetic_order": "ferromagnetic", "kind_of_order_is_decided_in_this_method": false}, "notes_on_the_results": {"notes": ["The valence top is in the minority spin, and the conduction bottom in the other.", "The gap with spin–orbit coupling is HSE06's, less the 0.01 eV that the coupling takes from the gap in r²SCAN+rVV10 on this structure.", "The coupling changes the ground state's gap by at most a third, and on average narrows its direct gaps by under a third of the least one, so the bands are taken not to be inverted by it.", "The remaining notes are on the crystal's structure and ground state.", "The crystal's relaxation began in space group C2/m with 19 atoms in the primitive cell, and didn't keep that symmetry.", "The magnetic order is undecided, since an order that lay near or below parallel spins in rougher runs has no final run on this structure.", "The ground state's band edges weren't searched for again with spin–orbit coupling, so its gap with that may be too wide."]}, "run_times": {"this_property": ["HSE06 single point with band energies, 4 runs (19 atoms, 18 k-points, spin-polarised): from 81 s (bands at 12 k-points) to 2.4 min (bands at 15 k-points) on 16 vCPUs (AMD EPYC), summing to 7.6 min.", "PBEsol+U single point, 2 runs (19 atoms, 15 k-points, spin-polarised): 35 to 42 s each on 4 vCPUs (Intel Xeon).", "PBEsol+U search for the lowest filling of the orbitals (19 atoms, 15 k-points, spin-polarised, light settings): 15 min on 4 vCPUs (Intel Xeon).", "Together these used 3.1 vCPU-hours."]}}